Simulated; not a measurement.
{"formula": "Ba6Sc2W3O18", "space_group": "R-3m", "property": "refractive index and optical absorption", "method": {"name": "r²SCAN by independent particles, moved to HSE06's gap, without excitons, local fields, phonons or spin–orbit coupling", "program": "dft", "known_error": "In our tests on 54 crystals with direct gaps over 1.2 eV, it missed the refractive index measured below the gap by 3% on average, while Abbe numbers were about a quarter too high, and absorption near the edge was often only half the measured."}, "notes": ["If p, d or f levels of W form a band edge, spin–orbit coupling mixes them, which can brighten a weak or forbidden transition, though not one that parity forbids, and can shrink the spread between polarisations.", "The onsets share the error of HSE06's gap. In our tests on 35 oxides of early transition metals to which it gave over 4 eV, HSE06's gap was always wider than the measured one, mostly an edge of absorption, by 1.0 eV on average.", "The remaining notes are on the crystal's structure and ground state.", "In a wide-gap oxide of Ti, V, Nb, Ta, Mo or W, the gap in r²SCAN is typically 0 to 15% below the measured edge of absorption, by our tests."], "caution": "Some of these results are doubtful; see the notes after them.", "values": {"refractive_index_at_long_wavelengths": 2.12, "electronic_permittivity": 4.5, "refractive_index_at_589_nm": 2.18, "refractive_index_at_589_nm_by_polarisation": {"across c": 2.2, "along c": 2.14}, "birefringence_at_long_wavelengths": 0.05, "birefringence_at_589_nm": 0.054, "abbe_number": 27, "onset_of_direct_absorption_at_1_per_μm_eV": 4.26, "onset_above_band_gap_eV": 0.14, "onset_of_direct_absorption_at_10_per_μm_eV": 4.76, "direct_absorption_at_589_nm_per_μm": 0, "efficiency_of_an_ideal_solar_cell_0.5_μm_thick_by_direct_absorption_percent": 0.0}, "structure": {"cell": {"a": 5.783, "c": 42.247}, "sites": [["Ba", "6c", 0, 0, 0.0858], ["Ba", "6c", 0, 0, 0.1883], ["Ba", "6c", 0, 0, 0.3627], ["Sc", "6c", 0, 0, 0.2752], ["W", "3a", 0, 0, 0], ["W", "6c", 0, 0, 0.4477], ["O", "18h", 0.1581, 0.8419, 0.9738], ["O", "18h", 0.1593, 0.8407, 0.4169], ["O", "18h", 0.1588, 0.8412, 0.5309]], "relaxed_in": "r²SCAN", "starting_structure": "a guess, made by putting other elements into another crystal's structure, and relaxing or resizing it with learned potentials"}, "ground_state": {"method": "r²SCAN", "program": "dft", "energy_above_hull_meV_per_atom": 0, "magnetic_order": "none"}, "notes_on_the_results": {"notes": ["Every transition is moved up by 0.98 eV, which makes the least direct gap 4.13 eV, as in HSE06. That is also its band gap, to within 0.02 eV.", "The transition across r²SCAN's least direct gap, at Γ, is forbidden or nearly so: its Kane energy 2|p|²/m is under 0.01 eV. The first transition at that point whose mean Kane energy is 1 eV or more lies 0.97 eV higher.", "Some polarisation reaches 1 per μm at 4.24 eV, and at 4.33 eV all of them do, a spread of 0.09 eV. By axis, it is first reached at 4.24 eV across c and 4.33 eV along c.", "Up to 11 eV, the mean ε₂, smoothed by 0.1 eV, has peaks of 7.0 at 6.2 eV, 4.3 at 7.2 eV and 5.6 at 9.6 eV.", "Spin–orbit coupling, which is left out, narrows the least direct gap by 0.09 eV, and may move the onsets by as much."]}, "run_times": {"this_property": ["HSE06 single point with band energies (29 atoms, 16 k-points, bands at 7 k-points): 50 s on 16 vCPUs (AMD EPYC).", "r²SCAN single point with independent-particle optics, 2 runs (29 atoms, 49 k-points): 30 s (1 k-point for the optics, 101 empty bands) and 15 min (142 empty bands, k·p interpolation between the k-points) on 4 vCPUs (AMD EPYC).", "Together these used 76 vCPU-minutes."]}}